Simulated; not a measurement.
{"title": "an adsorbed Pd atom taking F from the terrace, and leaving as PdF, on Pd(111) with 1 F on the cell's terrace", "sort": "a metal adatom's uptake of a ligand, and its desorption", "process": "chemical etching, by neutral molecules or atoms in a vacuum, with no ions, light or solvent", "equation": "*Pd + *F → PdF(g)", "notation": "A star marks an atom or group that is bound to the metal, and (g) one molecule in the gas. The adatom is written with every ligand that touches it, whether or not that also touches the terrace.", "surface": "Pd(111), with one Pd adatom as *Pd, and 1 further F on the terrace in each cell (1.0 per nm²). A learned potential relaxed 204 arrangements, and DFT 3 of the lowest that have just those ligands on the adatom, a further F near it and a whole terrace. The lowest that kept those ligands and the terrace in DFT is used, and another form may be lower.", "series": [{"series": "A metal's adatom takes a ligand from the terrace and desorbs (the element that it takes: F; the atoms of that element that it already has: 0; its other ligands, which are O atoms: 0; the atoms of that element on the cell's terrace: 1)", "what_changes": "the metal and its face", "here": "Pd on Pd(111)"}, {"series": "A metal's adatom takes a ligand from the terrace and desorbs (the metal and its face: Pd on Pd(111); the atoms of that element that it already has: 0; its other ligands, which are O atoms: 0; the atoms of that element on the cell's terrace: 1)", "what_changes": "the element that it takes", "here": "F"}, {"series": "A metal's adatom takes a ligand from the terrace and desorbs (the metal and its face: Pd on Pd(111); the element that it takes: F; its other ligands, which are O atoms: 0; the atoms of that element on the cell's terrace: 1)", "what_changes": "the atoms of that element that it already has", "here": 0}], "method": {"slab": "The slab was cut from the bulk crystal, with 4 atomic layers. The lowest 2 are held at the bulk's places. For this record DFT relaxed all but the 32 held atoms of the slab's 66 (Pd₆₅F), in a periodic cell of 11.00 by 11.00 Å at 120° (1.05 nm²) that is 22.5 Å high.", "dft": "Plane-wave PAW DFT, with a cutoff of 570 eV (around which the plane waves fade out), a 3×3 mesh of k-points shifted from Γ by 0.5 and 0.5 of a step, Gaussian smearing of 0.2 eV and a dipole correction. Each gas is one molecule in a box, at the same cutoff. Structures were converged on r²SCAN+rVV10's own forces, to 0.03 eV/Å unless a doubt says otherwise, by our optimiser, in which a learned potential only chooses the next point. Each energy is then a single point with a search for lower electronic states, magnetic ones included. That search keeps the metal's magnetic order.", "search": "Paths were searched with the potential PET-MAD (PET-MAD-S 1.6, learned from r²SCAN without spin), with D3(BJ) added. From 2 choices of reacting atoms it relaxed 95 poses with the bonds half made, tried to climb from 2 of them to saddles, and drove the bonds from 10 other starts, and found 12 paths, repeats included. The choices were of these sorts: with F pulled along the terrace; with F pulled off the terrace. 3 of the lowest paths were then tried in DFT. The record gives the lowest, preferring those without side reactions. Each saddle has a negative curvature in DFT, and was followed down on both sides. A lower path, or another reaction altogether, may exist. Beside those counts, a second search from 22 new starts, with another learned potential, offered DFT one further path. The path leaves out a move of over 1 Å on the terrace. So a learned potential tried 164 hops, turns and uptakes, in search of a whole route, with any minima that the terrace's symmetry or an exchange of like atoms relates taken as one. DFT sized 1 route, by a few steps of relaxation at new minima, and across the proposed modes of new saddles.", "zero_point_terms": "They are harmonic, from the vibrations of 8 atoms at and around the reacting bonds, with all the others held.", "warnings": "The optimiser's points go through the program's interface for dynamics, which can warn of a trajectory's energy whenever the search jumps to an unrelated structure. A real change of electronic state at a given structure shows against its single point, and is then listed as a doubt."}, "known_errors": ["This sort of step hasn't been checked against measurements. In a related check of 14 measured bonds of H, O, Cl and I atoms to metals, r²SCAN+rVV10 overbound by a mean 12% (28% in the four with a halogen), where RPBE erred by 5%.", "In 25 such steps whose site and path were searched again, from other seeds and harder, the barrier moved by a mean 0.09 eV (16%). It fell by 0.1 to 0.2 eV in four, and rose by 0.1 to 0.5 eV in six. ", "Energies are electronic ones, extrapolated to no smearing, with no zero-point, thermal or entropy terms and no spin–orbit coupling. They hold for this slab and coverage, and the slab's size wasn't varied for this case.", "The adatom stands for one that a step edge, an ion or earlier etching has supplied, and the cost of making it isn't included. Real metals often etch through a thicker reacted layer, or as dimers and trimers, which weren't calculated."], "doubts": ["The leaving molecule has an open shell, for which semilocal DFT without spin–orbit coupling is less sure. That bears only on the energies to the gas.", "Some of these results are doubtful; see the notes after them."], "reacting_bonds": {"mechanism_searched": "The adatom binds one more F, which may also stay bound to the terrace. The path ends at the adsorbed PdF, if that has a minimum, and the desorption is then given only as an energy.", "bonds_to_form": ["Pd65–F66"], "bonds_free_to_break_or_stay": ["Pd54–F66", "Pd50–F66"]}, "outcome": "One saddle was found on the path. The step's largest rise is from the path's end to the products apart. The barrier counts from before a move of 1.5 Å to the path's start, whose own saddle wasn't located. At the path's end the new ligand is on 1 terrace atom.", "values": [{"quantity": "barrier", "definition": "The energy of the saddle less that of the surface before the step. The path itself starts 0.09 eV above the latter, and no saddle between those two was converged.", "eV": {"r²SCAN+rVV10": 0.12, "rev-vdW-DF2": 0.05, "RPBE": 0.03}, "agreement": "The slab's 2 methods with dispersion span 0.07 eV, or 58% of r²SCAN+rVV10's value.", "zero_point_term_to_add_eV": {"r²SCAN+rVV10": -0.01}}, {"quantity": "reverse barrier", "definition": "The energy of the saddle less that of the path's end.", "eV": {"r²SCAN+rVV10": 0.21, "rev-vdW-DF2": 0.26, "RPBE": 0.31}, "agreement": "The slab's 2 methods with dispersion span 0.05 eV, or 24% of r²SCAN+rVV10's value.", "zero_point_term_to_add_eV": {"r²SCAN+rVV10": -0.02}}, {"quantity": "largest rise", "definition": "Each method's own largest rise from one state to a later one, between the reactants and the products, among the states that it calculated. In r²SCAN+rVV10 it's from the path's end to the products apart.", "eV": {"r²SCAN+rVV10": 3.02, "rev-vdW-DF2": 2.74, "RPBE": 1.77}, "agreement": "The slab's 2 methods with dispersion span 0.28 eV, or 9% of r²SCAN+rVV10's value.", "zero_point_term_to_add_eV": {"r²SCAN+rVV10": -0.03}}, {"quantity": "reaction energy", "definition": "The energy of the products apart less that of the surface before the step. It's negative where the step releases energy. The surface after was relaxed from this path's end, and may not be in its lowest form.", "eV": {"r²SCAN+rVV10": 2.93, "rev-vdW-DF2": 2.53, "RPBE": 1.49}, "agreement": "The slab's 2 methods with dispersion agree on the sign, and span 0.40 eV, or 14% of r²SCAN+rVV10's value. RPBE, without dispersion, has the same sign as r²SCAN+rVV10.", "zero_point_term_to_add_eV": {"r²SCAN+rVV10": -0.03}}, {"quantity": "reaction energy before anything leaves", "definition": "The energy of the path's end less that of the surface before the step. The path's end may not be the adsorbed product's lowest form.", "eV": {"r²SCAN+rVV10": -0.09, "rev-vdW-DF2": -0.21, "RPBE": -0.28}, "zero_point_term_to_add_eV": {"r²SCAN+rVV10": 0.0}}, {"quantity": "desorption energy of what leaves", "definition": "The energy of the products apart less that of the path's end. It includes the surface's relaxation afterwards, and no barrier to it was searched for. The path's end may not be the adsorbed product's lowest form.", "eV": {"r²SCAN+rVV10": 3.02, "rev-vdW-DF2": 2.74, "RPBE": 1.77}, "agreement": "The slab's 2 methods with dispersion agree on the sign, and span 0.28 eV, or 9% of r²SCAN+rVV10's value. RPBE, without dispersion, has the same sign as r²SCAN+rVV10.", "zero_point_term_to_add_eV": {"r²SCAN+rVV10": -0.03}}], "rate_constants": {"about": "log₁₀ of rates in s⁻¹ over one saddle at one site, by harmonic transition-state theory. Each takes its method's energies, and r²SCAN+rVV10's quantum vibrations of the atoms that the zero-point terms cover, with those under 50 cm⁻¹ raised to that. The spread is that of the methods with dispersion. It isn't the whole error, since tunnelling, other paths, anharmonic motion and the other atoms' entropy are left out. None is given where a barrier is too low for the theory, or from a molecule that the method binds by under 3kT. They haven't been checked against measurements, and aren't rates of growth or etching.", "tables": [{"of": "From the surface before the step over the saddle. The products lie above this saddle, so the whole step can be far slower.", "rates": [{"celsius": 25, "log10_per_second": {"r²SCAN+rVV10": 10.8, "rev-vdW-DF2": null, "RPBE": null}}, {"celsius": 250, "log10_per_second": {"r²SCAN+rVV10": 11.7, "rev-vdW-DF2": null, "RPBE": null}}, {"celsius": 600, "log10_per_second": {"r²SCAN+rVV10": 12.1, "rev-vdW-DF2": null, "RPBE": null}}]}, {"of": "Backwards from the path's end over the saddle.", "rates": [{"celsius": 25, "log10_per_second": {"r²SCAN+rVV10": 9.2, "rev-vdW-DF2": 8.4, "RPBE": 7.6}, "spread_in_decades": 0.8}, {"celsius": 250, "log10_per_second": {"r²SCAN+rVV10": 10.8, "rev-vdW-DF2": 10.3, "RPBE": 9.8}, "spread_in_decades": 0.5}, {"celsius": 600, "log10_per_second": {"r²SCAN+rVV10": 11.6, "rev-vdW-DF2": 11.3, "RPBE": 11.0}, "spread_in_decades": 0.3}]}]}, "notes": ["A separate search found no form of the adsorbed product that lies more than 0.05 eV below the path's end in r²SCAN+rVV10.", "In rev-vdW-DF2 the atoms' moments differ much from r²SCAN+rVV10's in the surface before the step, the saddle, the path's end and the surface after the step.", "In RPBE the atoms' moments differ much from r²SCAN+rVV10's in the surface before the step, the saddle, the path's end and the surface after the step."], "states": {"about": "All of these are r²SCAN+rVV10's, unless a key names another method. An atom's number is its place in the cell, and a bonded neighbour is any atom within about 1.3 times the sum of the covalent radii, which at a saddle can be a mere contact. Energies count from the surface before the step, with any arriving gas far away. An imaginary wavenumber is from DFT's curvature along a direction that the optimiser's model gave, so its size is a lower limit. Atoms' moments are Hirshfeld's. Where a molecule has no bound empty level, its LUMO is a state of its box. A d band's centre is taken from 10 eV below the Fermi level to 5 eV above. The dipole is the whole cell's, and is positive where its positive end is on top.", "in_order": [{"state": "the surface before the step", "is": "a minimum", "energy_eV": 0.0, "lengths_Å": {"Pd65–F66": 4.25, "Pd54–F66": 2.24, "Pd50–F66": 2.23}, "bonded_neighbours_Å": {"Pd50": "F66 2.23, 9 Pd at 2.69 to 2.87", "Pd54": "F66 2.24, 9 Pd at 2.69 to 2.87", "Pd65": "Pd52 2.57, Pd56 2.57, Pd53 2.58", "F66": "Pd50 2.23, Pd54 2.24, Pd49 2.25"}, "bader_charges_e": {"Pd50": 0.14, "Pd54": 0.15, "Pd65": 0.08, "F66": -0.65}, "moments_muB": {"cell": 26.37, "Pd50": 0.43, "Pd54": 0.45, "Pd65": 0.46, "F66": 0.1}, "work_function_eV": 5.1, "d_band_centres_from_the_fermi_level_eV": {"Pd50": -2.02, "Pd54": -2.04, "Pd65": -1.54}, "cell's_moment_by_method_muB": {"r²SCAN+rVV10": 26.4, "rev-vdW-DF2": 0.0, "RPBE": 0.0}, "dipole_e_Å": 0.09}, {"state": "the path's start", "is": "a minimum", "energy_eV": 0.09, "lengths_Å": {"Pd65–F66": 3.05, "Pd54–F66": 2.21, "Pd50–F66": 2.2}, "other_bonds_since_the_reactants": "Pd49–Pd65 formed, and Pd56–Pd65 parted"}, {"state": "the saddle", "is": "a saddle", "energy_eV": 0.12, "lengths_Å": {"Pd65–F66": 2.53, "Pd54–F66": 2.17, "Pd50–F66": 2.53}, "angles_deg": {"Pd54–F66–Pd65": 100, "Pd50–F66–Pd65": 127}, "imaginary_wavenumber_per_cm": 97, "bonded_neighbours_Å": {"Pd50": "9 Pd at 2.73 to 2.82", "Pd54": "F66 2.17, 9 Pd at 2.70 to 2.85", "Pd65": "Pd49 2.54, Pd53 2.57, Pd52 2.61", "F66": "Pd54 2.17"}, "bader_charges_e": {"Pd50": 0.09, "Pd54": 0.18, "Pd65": 0.2, "F66": -0.67}, "moments_muB": {"cell": 26.06, "Pd50": 0.39, "Pd54": 0.44, "Pd65": 0.47, "F66": 0.07}, "work_function_eV": 5.18, "dipole_e_Å": 0.05, "other_bonds_since_the_reactants": "Pd49–Pd65 formed, and Pd56–Pd65 parted"}, {"state": "the path's end", "is": "a minimum", "energy_eV": -0.09, "lengths_Å": {"Pd65–F66": 2.1, "Pd54–F66": 2.17, "Pd50–F66": 3.61}, "bonded_neighbours_Å": {"Pd50": "9 Pd at 2.72 to 2.78", "Pd54": "F66 2.17, 9 Pd at 2.77 to 2.85", "Pd65": "F66 2.10, Pd49 2.53, Pd53 2.53, Pd52 2.73", "F66": "Pd65 2.10, Pd54 2.17"}, "bader_charges_e": {"Pd50": -0.01, "Pd54": 0.2, "Pd65": 0.34, "F66": -0.65}, "moments_muB": {"cell": 26.0, "Pd50": 0.37, "Pd54": 0.49, "Pd65": 0.58, "F66": 0.11}, "work_function_eV": 5.35, "dipole_e_Å": -0.05, "other_bonds_since_the_reactants": "Pd49–Pd65 formed, and Pd49–F66 and Pd56–Pd65 parted"}, {"state": "the surface after the step", "is": "a minimum", "bonded_neighbours_Å": {"Pd50": "9 Pd at 2.75 to 2.76", "Pd54": "9 Pd at 2.75 to 2.76"}, "bader_charges_e": {"Pd50": -0.04, "Pd54": -0.04}, "moments_muB": {"cell": 25.02, "Pd50": 0.33, "Pd54": 0.33}, "work_function_eV": 5.27, "cell's_moment_by_method_muB": {"r²SCAN+rVV10": 25.0, "rev-vdW-DF2": 0.0, "RPBE": 0.0}, "dipole_e_Å": 0.0}, {"state": "the leaving gas", "is": "a molecule of PdF", "lengths_Å": {"Pd65–F66": 1.92}, "bonded_neighbours_Å": {"Pd65": "F66 1.92", "F66": "Pd65 1.92"}, "bader_charges_e": {"Pd65": 0.62, "F66": -0.62}, "moments_muB": {"molecule": 1.0, "Pd65": 0.87, "F66": 0.13}, "homo_lumo_gap_eV": {"r²SCAN+rVV10": 1.41}}]}, "structures": {"about": "Positions in Å of the reacting groups and the atoms that hold them, with the vacuum along +z. The minima and saddles are r²SCAN+rVV10's. The slab is periodic in its plane, so two bonded atoms may be printed a cell apart.", "the path's start": "Pd49 -0.04 6.32 12.71; Pd50 -1.42 8.78 12.75; Pd52 1.38 3.90 12.70; Pd53 2.81 6.38 12.71; Pd54 1.42 8.77 12.75; Pd65 1.43 5.52 14.69; F66 -0.01 8.18 14.33", "the saddle": "Pd49 -0.07 6.33 12.64; Pd50 -1.40 8.76 12.76; Pd52 1.39 3.93 12.76; Pd53 2.81 6.37 12.70; Pd54 1.42 8.75 12.76; Pd65 1.32 5.70 14.68; F66 0.31 8.01 14.47", "the path's end": "Pd49 -0.08 6.36 12.65; Pd50 -1.40 8.75 12.73; Pd52 1.38 3.99 12.81; Pd53 2.84 6.36 12.65; Pd54 1.38 8.71 12.85; Pd65 1.38 5.97 14.68; F66 1.38 8.06 14.92"}, "notes_on_the_results": {"doubts": ["r²SCAN+rVV10 makes this slab magnetic, which is probably an artefact of the functional, and an adsorbate that quenches its moments pays for that."]}, "run_times": ["search for an adatom's site with the learned potential PET-MAD and D3(BJ), 2 runs (66 atoms): 248 to 359 s each on 16 vCPUs (AMD EPYC, Intel Xeon).", "r²SCAN+rVV10 relaxation, with the learned potential PET-MAD choosing the steps, 8 runs (64 to 66 atoms): 499 to 1,676 s each on 16 vCPUs (AMD EPYC, Intel Xeon).", "r²SCAN+rVV10 single point, with a search for lower electronic states, 11 runs (64 to 66 atoms): 400 to 1,148 s each on 16 vCPUs (AMD EPYC, Intel Xeon, Intel Xeon 6975P-C, Intel Xeon Platinum 8488C).", "r²SCAN+rVV10 relaxations of a molecule in the DFT code, from several shapes and spins (2 atoms): 246 s on 8 vCPUs (AMD EPYC 9755).", "search for the step's paths with the learned potential PET-MAD and D3(BJ) (66 atoms): 340 s on 16 vCPUs (Intel Xeon).", "starts for a second search with the learned potential PET-MAD and D3(BJ) (66 atoms): 186 s on 8 vCPUs (Intel Xeon).", "searches for saddles and their ends with a learned potential, and not DFT, 6 runs (66 atoms): 4 to 40 s each on one shared H100.", "single points on a second search's paths with the learned potential PET-MAD and D3(BJ) (66 atoms): 25 s on 4 vCPUs (Intel Xeon).", "r²SCAN+rVV10 search for saddles and their ends in the DFT code, with the learned potential PET-MAD choosing the steps (66 atoms): 3,714 s on 16 vCPUs (Intel Xeon).", "r²SCAN+rVV10 relaxation of a molecule in the DFT code, with the learned potential PET-MAD choosing the steps, 2 runs (2 atoms): 104 to 106 s each on 8 vCPUs (Intel Xeon).", "r²SCAN+rVV10 single point of a molecule in the DFT code, with a search for lower electronic states, 2 runs (2 atoms): 22 s each on 8 vCPUs (AMD EPYC).", "rev-vdW-DF2 single point of a molecule in the DFT code, with a search for lower electronic states (2 atoms): 65 s on 8 vCPUs (Intel Xeon).", "RPBE single point of a molecule in the DFT code, with a search for lower electronic states (2 atoms): 42 s on 8 vCPUs (Intel Xeon).", "rev-vdW-DF2 single point, with a search for lower electronic states, 2 runs (66 atoms): 445 to 496 s each on 16 vCPUs (AMD EPYC 9755, Intel Xeon).", "RPBE single point, with a search for lower electronic states, 2 runs (66 atoms): 368 to 425 s each on 16 vCPUs (Intel Xeon, Intel Xeon 6975P-C).", "rev-vdW-DF2 single points on 3 structures in the DFT code, with a search for lower electronic states (66 atoms): 738 s on 16 vCPUs (AMD EPYC).", "RPBE single points on 3 structures in the DFT code, with a search for lower electronic states (66 atoms): 2,017 s on 16 vCPUs (Intel Xeon).", "r²SCAN+rVV10 force constants by finite differences in the DFT code, 4 runs (64 to 66 atoms): 1,833 to 6,977 s each on 16 vCPUs (AMD EPYC, Intel Xeon).", "r²SCAN+rVV10 force constants by finite differences in the DFT code (2 atoms): 144 s on 8 vCPUs (Intel Xeon).", "relaxations with a learned potential, and not DFT (66 atoms): 1 s on one shared H100.", "r²SCAN+rVV10 rough relaxation of a proposed saddle across its mode in the DFT code, with the learned potential PET-MAD choosing the steps (66 atoms): 543 s on 16 vCPUs (Intel Xeon)."]}